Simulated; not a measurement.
{"formula": "Sr5InS6", "space_group": "C2/m", "property": "relaxed structure and formation energy", "method": {"name": "r²SCAN+rVV10", "program": "dft"}, "notes": ["A learned potential took the relaxation's first steps, and DFT finished it. No distortion of lower symmetry was looked for, except any that an order of spins or orbitals brings, so the crystal may be unstable against one.", "The hull is built from a list of measured and predicted phases of these elements, in the same method. Most of those were relaxed by a learned potential and then loosely by DFT, which in a few left the potential's cell as it was.", "A label such as Sr1 counts that element's sites, in the structure's order.", "The formation energy is relative to fcc Sr (ferromagnetic in r²SCAN+rVV10, unlike the real metal; the moments lower that metal by about 8 meV per Sr atom), fcc In and orthorhombic S₈.", "Our list of phases has no other structure of this formula, so none was compared.", "Its gap is called direct or indirect in the zone of the magnetic cell, which is twice as large as the crystal's primitive cell and folds its bands.", "r²SCAN+rVV10 can choose the wrong magnetic order, or give one to a crystal that really has none."], "caution": "Some of these results are doubtful; see the notes after them.", "values": {"formation_energy_eV_per_atom": -2.11, "energy_above_hull_meV_per_atom": 82, "cohesive_energy_eV_per_atom": 4.68, "band_gap_eV": 0.36, "gap_is_direct": false, "least_direct_gap_eV": 0.43, "density_g_per_cm3": 3.88, "volume_Å3_per_atom": 26.59, "magnetic_order": "antiferromagnetic", "kind_of_order_is_decided_in_this_method": true, "net_moment_μB_per_formula_unit": 0.0, "dimensions_of_bonding": 3, "is_polar": false, "nearest_neighbours_Å": {"In–S": 2.94, "Sr–S": 2.98}, "neighbours": {"Sr1": "6 S (4 at 2.98 and 2 at 3.03 Å) [SrS₆ octahedron]", "Sr2": "6 S (4 at 2.98 and 2 at 3.04 Å) [SrS₆ octahedron]", "Sr3": "6 S at 2.99 Å [SrS₆ octahedron]", "In": "6 S at 2.94 Å [InS₆ octahedron]", "S1": "1 In at 2.94 Å and 5 Sr (2 at 2.98, 2 at 2.99 and 1 at 3.03 Å)", "S2": "1 In at 2.94 Å and 5 Sr (2 at 2.98, 2 at 2.99 and 1 at 3.04 Å)"}, "lowest_mixture_of_other_formulas": [{"formula": "SrS", "space_group": "Fm-3m", "share_of_atoms": 0.833, "formation_energy_eV_per_atom": -2.489, "structure_is_from": "the Materials Project"}, {"formula": "InS", "space_group": "Pnnm", "share_of_atoms": 0.167, "formation_energy_eV_per_atom": -0.706, "structure_is_from": "the Materials Project"}], "energy_above_that_mixture_meV_per_atom": 82}, "structure": {"cell": {"a": 7.312, "b": 12.66, "c": 7.31, "beta": 109.43}, "sites": [["Sr", "2a", 0, 0, 0], ["Sr", "4g", 0, 0.3345, 0], ["Sr", "4h", 0, 0.167, 0.5], ["In", "2d", 0, 0.5, 0.5], ["S", "4i", 0.2537, 0, 0.7462], ["S", "8j", 0.2468, 0.336, 0.7476]], "relaxed_in": "r²SCAN+rVV10", "before_relaxation": {"source": "a calculated one from the Alexandria database", "space_group": "C2/m", "cell": {"a": 7.379, "b": 12.776, "c": 7.378, "beta": 109.41}, "sites": [["Sr", "2a", 0, 0, 0], ["Sr", "4g", 0, 0.3351, 0], ["Sr", "4h", 0, 0.1671, 0.5], ["In", "2d", 0, 0.5, 0.5], ["S", "4i", 0.2524, 0, 0.7471], ["S", "8j", 0.2478, 0.3354, 0.7487]]}}, "notes_on_the_results": {"notes": ["Through their 6 S, Sr1 and Sr2 each share edges with 10 Sr and 2 In, and corners with 4 Sr (Sr–S–Sr 178 to 179°) and 2 In. Through its 6 S, Sr3 shares edges with 9 Sr and 3 In, and corners with 6 Sr (Sr–S–Sr 178 to 179°). Through its 6 S, In shares edges with 12 Sr, and corners with 6 Sr.", "In r²SCAN+rVV10, a gap as narrow as this crystal's is often half the real one, or less."], "on_the_method": {"known_error": "On compounds with a large volume per atom in our tests, it missed measured formation enthalpies by 0.06 eV per atom and volumes by 1.7% on average. Its competing phases and elements may have used any of our builds. Put on one zero, their energies agreed within 0.13 meV per atom in nine of ten, but about one magnetic run in fifty ended in another state."}}, "run_times": {"relaxation_and_ground_state": ["The learned potential PET-MAD, first guess at the structure, which DFT may not use (12 atoms): 15 s on 4 vCPUs (AMD EPYC).", "r²SCAN+rVV10 single point (12 atoms, 36 k-points, spin-polarised): 20 s on 4 vCPUs (AMD EPYC).", "r²SCAN+rVV10 single point, 12 runs (light settings): from 9 s (12 atoms, 5×5×5 k-mesh) to 31 s (24 atoms, 90 k-points, spin-polarised) on 16 vCPUs (AMD EPYC), summing to 3.0 min.", "r²SCAN+rVV10 relaxation, 4 runs (spin-polarised): from 18 s (12 atoms, 5×5×5 k-mesh, 4 steps) to 40 s (24 atoms, 144 k-points, 3 steps) on 16 vCPUs (AMD EPYC), summing to 1.8 min.", "r²SCAN+rVV10 single point with band energies, 3 runs (24 atoms, 144 k-points, spin-polarised): from 38 s (bands at 15 k-points) to 62 s (bands at 74 k-points) on 16 vCPUs (AMD EPYC), summing to 2.5 min.", "Together these used 2.0 vCPU-hours."]}}